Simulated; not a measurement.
{"formula": "Ca2CoTiO6", "space_group": "P2_1/c", "property": "lattice thermal conductivity", "of": {"temperature_K": 300}, "method": {"name": "the phonons' Boltzmann equation with three-phonon, four-phonon and isotope scattering but none by spins, and wave-like tunnelling between branches, on forces from r²SCAN+U", "program": "The DFT code, phono3py 4.13 and FourPhonon 1.3, with our own scripts for the force constants", "known_error": "Our test against measurement left out runs that failed such a check."}, "notes": ["The crystal is taken as perfectly ordered, and any mixing of its elements on one kind of site, as in a solid solution, would usually lower the conductivity, and greatly if their masses differ widely.", "The forces are those of the antiferromagnetic state that was calculated, at 0 K. Heat that the spins carry is left out, and so is their scattering of phonons. That scattering would lower the lattice's part, above all where the spins are disordered. In our test at 300 K, MnF₂, MnO and MnTe, and NiO and Fe₂O₃ with a U, came out at 0.7 to 1.4 times their measured conductivities, but Cr₂O₃ at 3.4 times.", "An element's sites are numbered in the order in which the structure lists them.", "Wavevectors q are in the reciprocal axes of the conventional cell.", "The remaining notes are on the crystal's structure and ground state.", "In our tests on oxides, the gap in r²SCAN with a U missed measured ones by 0.5 eV on average, and was about as often too wide as too narrow.", "r²SCAN+U can choose the wrong magnetic order, or give one to a crystal that really has none."], "caution": "Some of these results are doubtful; see the notes after them.", "structure": {"cell": {"a": 5.293, "b": 5.324, "c": 9.16, "beta": 125.18}, "sites": [["Ca", "4e", 0.2424, 0.036, 0.7494], ["Co", "2a", 0, 0, 0], ["Ti", "2d", 0.5, 0, 0.5], ["O", "4e", 0.1721, 0.2181, 0.4645], ["O", "4e", 0.2468, 0.7096, 0.4644], ["O", "4e", 0.3132, 0.0124, 0.2449]], "relaxed_in": "r²SCAN+U (U = 2.3 eV on Co and 1.4 eV on Ti)", "starting_structure": "a calculated one from the Alexandria database"}, "values": {"conductivity_W_per_m_K": null}, "ground_state": {"method": "r²SCAN+U", "program": "dft", "energy_above_hull_meV_per_atom": 53, "magnetic_order": "antiferromagnetic"}, "notes_on_the_results": {"notes": ["Those differ slightly, which adds to the error of any difference between the runs, and can by itself fail a check.", "The conductivity isn't settled, since the fitted force constants miss the cubic forces by 39.4%, where the limit is 25%. That is a failure of the fit, which in a magnet or a metal can come of the electrons changing their state as the atoms move.", "The solution itself came to 5.70 W/(m K), as a mean over directions. That and the figures below may be far off, and count as no values. The force constants were fitted to the forces in 36 randomly displaced supercells, with Born charges found by perturbation theory with PBEsol+U, on the crystal as relaxed in that, with a U of 3.32 eV on Co.", "By direction, the solution came to 5.57 W/(m K) along a, 5.32 along b and 5.70 along c, and its principal values are 5.32, 5.43 and 6.36. The lowest lies along b.", "The heat capacity is 3.06 MJ/(m³ K). In displacements as large as classical thermal motion's, the cubic forces are 15% of the harmonic ones. The strongest bonds set that figure, which says little of a loosely held atom. Over all the modes, most of which carry little heat, the phonons' widths are on average 2.6% of their frequencies. Four-phonon collisions make 6% of the scattering of those that carry the heat.", "Half of the heat is carried by phonons below 86 cm⁻¹, and nine tenths below 248, in a spectrum that reaches 779. Half is carried by free paths of over 29 nm, in modes that hold 0.45% of the heat capacity. Half is carried by phonons that are faster than 4.3 km/s, and half by those that live longer than 6.4 ps. These medians follow whichever modes still carry the heat, so more scattering can raise them.", "By frequency, in steps of 50 cm⁻¹ from zero, the shares of the heat are 18, 46, 15, 6, 6, 3 and 2%, with 5% above 350. By branch, counted from the lowest at each wavevector, the first 6 carry 22, 26, 25, 2, 2 and 1%, and the other 54 together 21%.", "These are the 8 modes with the largest shares of the heat on this mesh of 405 wavevectors, each with its number of equivalent wavevectors, its frequency, speed and lifetime, and their joint share: branch 3 at q = (1/9, 0, −1/5), ×2, 70 cm⁻¹, 8.4 km/s, 15 ps, 3.8%; branch 3 at q = (1/9, 0, 0), ×2, 74 cm⁻¹, 8.4 km/s, 13 ps, 3.5%; branch 3 at q = (0, 1/9, 1/5), ×4, 96 cm⁻¹, 8.1 km/s, 8.0 ps, 3.2%; branch 3 at q = (0, 1/9, 0), ×2, 56 cm⁻¹, 7.8 km/s, 14 ps, 2.9%; branch 1 at q = (1/9, 1/9, −1/5), ×4, 47 cm⁻¹, 4.3 km/s, 23 ps, 2.5%; branch 2 at q = (0, 1/9, 0), ×2, 36 cm⁻¹, 5.1 km/s, 30 ps, 2.5%; branch 3 at q = (1/9, 1/9, 0), ×4, 93 cm⁻¹, 8.0 km/s, 6.4 ps, 2.5%; branch 3 at q = (1/9, 1/9, −1/5), ×4, 88 cm⁻¹, 7.8 km/s, 6.7 ps, 2.5%. The modes nearest Γ also stand for the longer waves that the mesh misses, so their shares, and those of the lowest frequencies, depend on the mesh.", "It would be 6% higher without four-phonon scattering, the same with one isotope of each element, and the same by relaxation times, which treat every collision as resisting the flow. Tunnelling between modes gives 15% of it, or 0.87 W/(m K), which is left out of the shares of the heat above. Our own correction for the longest sound waves, which phono3py's mesh samples poorly, gives 15% of the conductivity. In grains of 100 nm, whose walls scatter every phonon, it is 4.27 W/(m K), or 75% as much. That includes 0.87 W/(m K) of tunnelling, which was calculated again with the walls' scattering added to the modes' widths. Of the heat in those grains, tunnelling aside, half is carried below 98 cm⁻¹ and nine tenths below 292, and the lowest three branches carry 64%. With tunnelling, the conductivity within such a grain is 4.18 W/(m K) along a, 4.03 along b and 4.25 along c. Tunnelling isn't calculated again for the mean values without four-phonon scattering and with one isotope of each element, but is held at 0.87 W/(m K).", "By the fitted force constants, the lowest optical mode at Γ is 141 cm⁻¹, with 54% of its kinetic energy on Ca, 23% on O (12% on O1 and 10% on O2) and 14% on Ti; and the lowest mode of the waves that double the cell, at q = (0, 0, 1/2), is 101 cm⁻¹, with 33% of its kinetic energy on Ca, 30% on O (12% on O2), 19% on Ti and 18% on Co. A mode can be low because its atoms are heavy, so these shares needn't show which atom is held most loosely.", "A separate calculation of its harmonic spectrum, by frozen waves, found no imaginary mode at its own wavevectors."]}, "run_times": {"this_property": ["Drawing of randomly displaced supercells: 4 s on 4 vCPUs (AMD EPYC).", "r²SCAN+U single point, 37 runs (spin-polarised): from 2.6 min (120 atoms, 6 k-points) to 69 min (200 atoms, 9 k-points) on 16 vCPUs, summing to 8.0 h.", "r²SCAN+U single point (200 atoms, 2×2×2 k-mesh, spin-polarised): 27 min on 32 vCPUs (Intel Xeon).", "r²SCAN+U single point, with its SCF unconverged, 2 runs (200 atoms, 4 k-points, spin-polarised): 76 min to 2.1 h each on 16 vCPUs (Intel Xeon).", "r²SCAN+U single point, 2 runs (200 atoms, 4 k-points, spin-polarised): 2.4 to 5.7 h each on 32 vCPUs.", "PBEsol+U single point, 4 runs (40 atoms, spin-polarised): from 32 s (32 k-points) to 75 s (96 k-points) on 16 vCPUs (Intel Xeon), summing to 3.3 min.", "PBEsol+U search for the lowest filling of the orbitals (40 atoms, 9 k-points, spin-polarised, light settings): 2.5 min on 4 vCPUs (AMD EPYC).", "PBEsol+U relaxation (40 atoms, 48 k-points, spin-polarised, 7 steps): 88 s on 16 vCPUs (Intel Xeon).", "PBEsol+U single point with band energies, 2 runs (40 atoms, 96 k-points, spin-polarised): 51 s (bands at 20 k-points) and 2.1 min (bands at 115 k-points) on 16 vCPUs (Intel Xeon).", "PBEsol+U DFPT permittivity and Born charges with their ground state (40 atoms, 54 k-points, further k-points of its own for the field's response, spin-polarised): 19 min on 16 vCPUs (Intel Xeon).", "phono3py and FourPhonon, phonon Boltzmann transport with three-phonon scattering and randomly sampled four-phonon processes, after a fit of force constants to given forces (20 atoms, 405 three-phonon q-points): 9.6 min on 16 vCPUs (AMD EPYC).", "Together these used 467 vCPU-hours."]}}